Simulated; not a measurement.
{"formula": "SrPbGeS4", "space_group": "P2_1/m", "property": "effective masses", "method": {"name": "r²SCAN+rVV10 without spin–orbit coupling or phonons, as the bare bands' conductivity masses, averaged over each edge's carriers at 300 K", "program": "The DFT code and BoltzTraP2 26.3.1", "known_error": "Without spin–orbit coupling, masses in compounds of Tl, Pb, Bi, Po or At can be far off, and in our tests on two lead chalcogenides were about four times the measured ones or more."}, "notes": ["A carrier's mass is the harmonic mean over directions.", "The distance to the next band is the least at one k-point, among the states within 0.1 eV of the edge.", "Spin–orbit coupling on its heavy atoms can change the masses markedly.", "Coordinates of k are in the reciprocal axes of the conventional cell.", "The remaining notes are on the crystal's structure and ground state.", "The gap in r²SCAN+rVV10 is typically 20 to 30% too narrow, by our tests.", "With spin–orbit coupling a gap in r²SCAN+rVV10 is usually too narrow, so it needn't be nearer the real one than the gap without."], "structure": {"cell": {"a": 6.741, "b": 6.606, "c": 8.149, "beta": 108.02}, "sites": [["Sr", "2e", 0.2309, 0.25, 0.0571], ["Pb", "2e", 0.2468, 0.25, 0.564], ["Ge", "2e", 0.7703, 0.25, 0.2032], ["S", "2e", 0.5834, 0.25, 0.38], ["S", "2e", 0.605, 0.25, 0.9242], ["S", "4f", 0.0039, 0.0049, 0.7354]], "relaxed_in": "r²SCAN+rVV10", "starting_structure": "a calculated one from the Alexandria database"}, "values": {"electron_mass_mₑ": 0.61, "electron_masses_by_direction_mₑ": {"at 5° from the normal to the ab plane": 0.5, "along b": 0.54, "at 5° from a": 0.94}, "electron_density_of_states_mass_mₑ": 0.96, "effective_density_of_conduction_states_at_300_K_per_cm3": 2.4e+19, "conduction_bottom_at": "near k = (0.18, 0, −0.03)", "distance_to_the_next_conduction_band_eV": 0.01, "hole_mass_mₑ": 1.2, "hole_masses_by_direction_mₑ": {"along b": 0.69, "at 5° from [101]": 1.8, "at 6° from [10−1]": 2.2}, "hole_density_of_states_mass_mₑ": 1.3, "effective_density_of_valence_states_at_300_K_per_cm3": 3.7e+19, "valence_top_at": "Γ", "distance_to_the_next_valence_band_eV": 0.18}, "ground_state": {"method": "r²SCAN+rVV10", "program": "dft", "energy_above_hull_meV_per_atom": 20, "magnetic_order": "none"}, "run_times": {"this_property": ["r²SCAN+rVV10 single point with band energies, 6 runs (14 atoms, 24 k-points): from 8 s (bands at 34 k-points) to 32 s (bands at 320 k-points) on 16 vCPUs (Intel Xeon), summing to 1.9 min.", "r²SCAN+rVV10 single point with band energies (14 atoms, 24 k-points, bands at 1 k-point): 14 s on 4 vCPUs (Intel Xeon).", "BoltzTraP2, band interpolation and Boltzmann transport (14 atoms, 5 bands, 509 irreducible k-points): 27 s on 4 vCPUs (AMD EPYC).", "Together these used 32 vCPU-minutes."]}}